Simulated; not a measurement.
{"title": "H• breaking the Si–C back bond of (*C)₃SiF, from the Si side, on 4H-SiC(0001), with one F on each top Si atom", "sort": "a radical's attack on a back bond", "process": "chemical etching, by neutral molecules or atoms in a vacuum, with no ions, light or solvent", "equation": "(*C)₃SiF + H(g) → (*C)₂SiHF + *C•", "notation": "A star marks an atom that is bound to the rest of the solid, a dot a dangling bond, and (g) one molecule or atom in the gas.", "surface": "4H-SiC(0001), with one F on each top Si atom. It was made from the H-ended face, with F in place of each H.", "molecules": ["H, hydrogen atom"], "series": [{"series": "A radical breaks one of a surface atom's bonds (the surface: 4H-SiC(0001), with one F on each top Si atom; the site: 1; the bond: to *C (a back bond); the atom's end groups: F; the atom's bonds to the solid: 3; the atom that the radical attacks: the reacting one)", "what_changes": "the etchant", "here": "H"}, {"series": "A radical breaks one of a surface atom's bonds (the etchant: H; the surface: 4H-SiC(0001), with one F on each top Si atom; the site: 1; the bond: to *C (a back bond); the atom's end groups: F; the atom's bonds to the solid: 3)", "what_changes": "the atom that the radical attacks", "here": "the reacting one"}, {"series": "A radical breaks one of a surface atom's bonds (the etchant: H; the atom's end groups: F; the atom's bonds to the solid: 3; the atom that the radical attacks: the reacting one; the kind of bond: one to the solid)", "what_changes": "the surface and its site, and where an atom has unlike bonds the one that breaks", "here": "4H-SiC(0001), with one F on each top Si atom; site 1; (*C)₃SiF; bond to *C (a back bond)"}, {"series": "A radical breaks one of a surface atom's bonds (the etchant: H; the surface: 4H-SiC(0001), with one F on each top Si atom; the site: 1; the atom's end groups at first: F; the atom that the radical attacks: the reacting one; the kind of bond: one to the solid; the earlier steps' gas: F₂)", "what_changes": "the number of earlier steps on that atom", "here": "0, (*C)₃SiF, bond to *C (a back bond)"}], "method": {"slab": "The slab was cut from the bulk crystal, with 4 bilayers and an H-capped back. The lowest bilayer and its H are held. For this record DFT relaxed all but the 36 held atoms of the slab's 120 (Si₄₈C₄₈H₁₂F₁₂), in a periodic cell of 10.65 by 10.65 Å at 120° (0.98 nm²) that is 25 Å high. The cell's sides and the held atoms' places were set beforehand, with our DFT code, another plane-wave PAW code.", "dft": "Plane-wave PAW DFT in VASP 6.6.1, with a cutoff of 500 eV, the Γ point alone, Gaussian smearing of 0.01 eV and a dipole correction. Each gas is one molecule in a box, at the same cutoff. The PAW datasets are VASP's C_GW_new, F_GW_new, H_GW and Si, whose projectors are applied in real space on slabs. Structures were converged on r²SCAN+rVV10's own forces, to 0.03 eV/Å unless a doubt says otherwise, by our optimiser, in which a learned potential only chooses the next point. Each energy is then a single point from a fresh start, with its total moment held at a whole number. Where a closed shell on a slab had orbitals that polarise easily, or a narrow gap, a start with opposed moments was tried too, and a triplet if that won, if the gap was narrow or, in r²SCAN+rVV10, if one atom had filled and empty levels close together. A molecule with a small gap was tried at other total moments. Other methods began from r²SCAN+rVV10's moments, and on a slab kept an open shell's total. The lowest state is given, and that search can miss a lower one. The values in HSE06-D3(BJ), rev-vdW-DF2 and RPBE are such single points on r²SCAN+rVV10's structures, and not those methods' own minima or saddles. RPBE has no dispersion term, so can put a state that dispersion binds, as it does a large adsorbed molecule, far too high. Short launches in RPBE start each run, seed its spins, and print the charges of r²SCAN+rVV10's orbitals, which they then hold still. Their energies and forces, of which VASP can warn, aren't used. HSE06's exact exchange is on VASP's coarser grid (PRECFOCK = Fast), which by an estimate puts about 1% of such cases off by 0.02 to 0.05 eV, or over 10% of a small value.", "search": "Paths were searched with the potential PET-MAD (PET-MAD-S 1.6, learned from r²SCAN without spin), with D3(BJ) added. From 3 choices of reacting atoms it relaxed 101 poses with the bonds half made, tried to climb from 12 of them to saddles, and drove the bonds from 26 other starts, and found 13 paths, repeats included. 4 of the lowest paths were then tried in DFT. The record gives one that runs downhill from the gas if there is one, and otherwise the lowest, preferring those without side reactions. Each saddle has a negative curvature in DFT, and was followed down on both sides. A lower path, or another reaction altogether, may exist. Any barrier between the gas and the path's start wasn't searched for in DFT. Beside those counts, a second search from 26 new starts, with another learned potential, offered DFT two further paths. The path that is given came from it. Paths that begin after some other reaction were refused. The lowest product was also sought by a second search, from new starts. Products with no other broken bond were also sought from every side of the bond. In a further try DFT led the etchant to the bond along 4 open lines, which PET-MAD had helped to choose. On a line, one of the etchant's atoms was held near points 0.2 Å apart while the rest relaxed roughly, and was then let go. Saddles were sought freely from the humps of any line that ended as asked. Of 4 starts, none gave the step's new bonds with no other change, and none took the etchant to another atom or bond.", "clusters": "A value “on a cluster” is the slab's in HSE06-D3(BJ), plus the named method's less HSE06-D3(BJ)'s on C6H22F3Si6, which is cut from each structure around the reacting atoms, with H on its 21 cut bonds. A gas is its own cluster. Those runs are PySCF's, all-electron and scalar-relativistic (X2C), with density fitting and no counterpoise correction. The functionals are in x2c-TZVPPall with added diffuse functions, and the VV10 and rVV10 terms are evaluated on densities that were converged without them. Whatever the cluster leaves out, such as most of a molecule's binding by dispersion, stays the hybrid's. As a test of the cut, the change from r²SCAN+rVV10 to HSE06-D3(BJ) in the barrier differs by 0.03 eV between cluster and slab, or 3% of that value. In six steps of deposition, ωB97M-V's values on a cluster lay a mean 0.07 eV (6%) from its values on the whole slab in our DFT code, mostly binding more, and 0.19 eV (25%) for one adsorption.", "zero_point_terms": "They are harmonic, from the vibrations of 9 atoms at and around the reacting bonds, with all the others held. DFT's are from central differences of 0.03 Å, which soften the turning of an X–H, so that a free H₂'s or HF's reads up to about 200i cm⁻¹. "}, "known_errors": ["For five abstractions of H from silanes and germane by H or Br atoms in the gas, whose measured activation energies are 0.03 to 0.22 eV, r²SCAN+rVV10 and HSE06-D3(BJ) gave no barrier, and CCSD(T) on r²SCAN+rVV10's paths was 67% too low, so all missed our mark. The highest step of one atom's removal didn't predict the measured activation energies of eight whole etches of Si and SiO₂, and missed our mark. Three of those, all by halogens or their atoms, had a stage for which no path to a stable product was found, and the other five were off by 0.8 eV on average (about 80%). These checks, and any counts of repeated searches, are from calculations in our DFT code, another code. The quickest 26 of 28 steps that were searched afresh in both codes had the same sort of outcome, though in one a search found only a part of the path. Their r²SCAN+rVV10 barriers and other energies differed by a mean 0.018 eV (under 2%), and by at most 0.05 eV but for two reaction energies (0.13 and 0.28 eV), whose searches probably found different products. The other 2 weren't compared.", "In a random 44 steps with a whole barrier, a harder search from another seed moved that by a mean 0.04 eV (3%), and lowered no highest saddle by over 0.05 eV, but in two it found only a barrier 0.3 or 0.5 eV (5 or 48%) higher. Of eight with a partial or stray path, it lowered one by 1.05 eV (75% of those barriers' mean). Of 11 with no barrier, it gave a saddle in one. ", "Energies are electronic ones, extrapolated to no smearing, with no zero-point, thermal or entropy terms and no spin–orbit coupling. They hold for this slab and coverage, and the slab's size wasn't varied for this case.", "A radical's barrier depends on the side from which it comes, and even a harder search can miss the best side. "], "doubts": ["Semilocal DFT spreads an unpaired electron too widely, which usually lowers a radical's barriers, and can remove them.", "Some of these results are doubtful; see the notes after them."], "reacting_bonds": {"mechanism_searched": "The radical binds to the reacting Si atom, and the bond parts. An attack on the bond's other atom is another step.", "site_and_mechanism": "directly", "bonds_to_form": ["Si85–H121"], "bonds_to_break": ["Si85–C73"]}, "outcome": "One saddle was found on the path.", "values": [{"quantity": "barrier", "definition": "The energy of the saddle less that of the adsorbed complex. The path itself starts 0.43 eV above the latter, and no barrier between those two was calculated.", "eV": {"r²SCAN+rVV10": 0.94, "HSE06-D3(BJ)": 1.14, "rev-vdW-DF2": 0.84, "RPBE": 1.15, "ωB97M-V on a cluster": 1.21}, "agreement": "The slab's 3 methods with dispersion span 0.30 eV, or 32% of r²SCAN+rVV10's value.", "zero_point_term_to_add_eV": {"r²SCAN+rVV10": 0.1}}, {"quantity": "saddle's energy from the gas", "definition": "The energy of the saddle less that of the reactants apart. It's negative where the saddle lies below the gas's level.", "eV": {"r²SCAN+rVV10": 0.9, "HSE06-D3(BJ)": 1.11, "rev-vdW-DF2": 0.8, "RPBE": 1.18, "ωB97M-V on a cluster": 1.2}, "agreement": "The slab's 3 methods with dispersion agree on the sign, and span 0.31 eV, or 34% of r²SCAN+rVV10's value. RPBE, without dispersion, has the same sign as r²SCAN+rVV10.", "zero_point_term_to_add_eV": {"r²SCAN+rVV10": 0.12}}, {"quantity": "reverse barrier", "definition": "The energy of the saddle less that of the path's end.", "eV": {"r²SCAN+rVV10": 0.11, "HSE06-D3(BJ)": 0.13, "rev-vdW-DF2": 0.03, "RPBE": 0.03, "ωB97M-V on a cluster": 0.22}, "agreement": "The slab's 3 methods with dispersion span 0.10 eV, or 91% of r²SCAN+rVV10's value.", "zero_point_term_to_add_eV": {"r²SCAN+rVV10": -0.08}}, {"quantity": "largest rise", "definition": "Each method's own largest rise from one state to a later one, between the reactants and the products, among the states that it calculated. In r²SCAN+rVV10 it's from the adsorbed complex to the saddle.", "eV": {"r²SCAN+rVV10": 0.94, "HSE06-D3(BJ)": 1.14, "rev-vdW-DF2": 0.84, "RPBE": 1.18, "ωB97M-V on a cluster": 1.21}, "agreement": "The slab's 3 methods with dispersion span 0.30 eV, or 32% of r²SCAN+rVV10's value.", "zero_point_term_to_add_eV": {"r²SCAN+rVV10": 0.1}}, {"quantity": "adsorption energy", "definition": "The energy of the adsorbed complex less that of the reactants apart. It's negative where the gas binds, before it reacts. Only places near the reacting sites were searched.", "eV": {"r²SCAN+rVV10": -0.04, "HSE06-D3(BJ)": -0.03, "rev-vdW-DF2": -0.04, "RPBE": 0.03, "ωB97M-V on a cluster": -0.01}, "agreement": "The slab's 3 methods with dispersion agree on the sign, and span 0.01 eV.", "zero_point_term_to_add_eV": {"r²SCAN+rVV10": 0.02}}, {"quantity": "reaction energy", "definition": "The energy of the path's end less that of the reactants apart. It's negative where the step releases energy. The product is the minimum in which this path ends, and may not be the lowest.", "eV": {"r²SCAN+rVV10": 0.79, "HSE06-D3(BJ)": 0.98, "rev-vdW-DF2": 0.77, "RPBE": 1.16, "ωB97M-V on a cluster": 0.98}, "agreement": "The slab's 3 methods with dispersion agree on the sign, and span 0.21 eV, or 27% of r²SCAN+rVV10's value. RPBE, without dispersion, has the same sign as r²SCAN+rVV10.", "zero_point_term_to_add_eV": {"r²SCAN+rVV10": 0.2}}], "rate_constants": {"about": "log₁₀ of rates in s⁻¹ over one saddle at one site, by harmonic transition-state theory. Each takes its method's energies, and r²SCAN+rVV10's quantum vibrations of the atoms that the zero-point terms cover, with those under 50 cm⁻¹ raised to that. The spread is that of the methods with dispersion. It isn't the whole error, since tunnelling, other paths, anharmonic motion and the other atoms' entropy are left out. None is given where a barrier is too low for the theory, or from a molecule that the method binds by under 3kT. They haven't been checked against measurements, and aren't rates of growth or etching.", "tables": [{"of": "From the gas over the saddle. It's for a free site and an ideal gas at 1 Torr, and holds while adsorbed molecules mostly desorb again. None is given where they would mostly fill the site.", "rates": [{"celsius": 25, "log10_per_second": {"r²SCAN+rVV10": -11.9, "HSE06-D3(BJ)": -15.4, "rev-vdW-DF2": -10.1, "RPBE": -16.6, "ωB97M-V on a cluster": -16.9}, "spread_in_decades": 6.8}, {"celsius": 250, "log10_per_second": {"r²SCAN+rVV10": -4.7, "HSE06-D3(BJ)": -6.7, "rev-vdW-DF2": -3.7, "RPBE": -7.4, "ωB97M-V on a cluster": -7.6}, "spread_in_decades": 3.9}, {"celsius": 600, "log10_per_second": {"r²SCAN+rVV10": -0.9, "HSE06-D3(BJ)": -2.1, "rev-vdW-DF2": -0.3, "RPBE": -2.5, "ωB97M-V on a cluster": -2.6}, "spread_in_decades": 2.3}]}, {"of": "Backwards from the path's end over the saddle.", "rates": [{"celsius": 25, "log10_per_second": {"r²SCAN+rVV10": null, "HSE06-D3(BJ)": null, "rev-vdW-DF2": null, "RPBE": null, "ωB97M-V on a cluster": 10.5}}, {"celsius": 250, "log10_per_second": {"r²SCAN+rVV10": null, "HSE06-D3(BJ)": null, "rev-vdW-DF2": null, "RPBE": null, "ωB97M-V on a cluster": 11.6}}, {"celsius": 600, "log10_per_second": {"r²SCAN+rVV10": null, "HSE06-D3(BJ)": null, "rev-vdW-DF2": null, "RPBE": null, "ωB97M-V on a cluster": 12.3}}]}]}, "notes": ["A separate search over sites and conformers found no product of this equation alone that lies more than 0.05 eV below this path's."], "states": {"about": "All of these are r²SCAN+rVV10's, unless a key names another method. An atom's number is its place in the cell, and a bonded neighbour is any atom within about 1.3 times the sum of the covalent radii, which at a saddle can be a mere contact. Energies count from the surface before the step, with any arriving gas far away. An imaginary wavenumber is from DFT's curvature along a direction that the optimiser's model gave, so its size is roughly a lower limit. Stiff vibrations are the harmonic ones above 1300 cm⁻¹, of the atoms around the reacting bonds alone. An atom's moment is that within its Voronoi cell. A slab's gap and edges are those of the whole thin slab at its k-points, surface states and underside included, so they aren't the material's own. The dipole is the whole cell's, and is positive where its positive end is on top. Bader's charges are from VASP's smooth valence density, in basins that critic2 found, and in tests lay up to 0.23 e from those of our DFT code (about 6% of Si's, and 10% of H's). ", "in_order": [{"state": "the surface before the step", "is": "a minimum", "lengths_Å": {"Si85–C73": 1.87}, "bonded_neighbours_Å": {"C73": "Si88 1.87, Si89 1.87, Si85 1.87, Si61 1.89", "Si85": "F109 1.58, C83 1.87, C73 1.87, C82 1.87"}, "bader_charges_e": {"C73": -2.77, "Si85": 2.92}, "gap_eV": {"r²SCAN+rVV10": 2.78, "HSE06-D3(BJ)": 3.38}, "band_edges_from_the_vacuum_eV": {"r²SCAN+rVV10": {"highest_filled": -8.52, "lowest_empty": -5.75}, "HSE06-D3(BJ)": {"highest_filled": -9.1, "lowest_empty": -5.72}}, "dipole_e_Å": -2.34}, {"state": "the arriving gas", "is": "an atom of H", "bonded_neighbours_Å": {"H121": "none"}, "bader_charges_e": {"H121": 0.0}, "moments_muB": {"molecule": 1.0, "H121": 1.0}}, {"state": "the adsorbed complex", "is": "a minimum off the path, the lowest that was found with the gas whole, which may lie at another site", "energy_eV": -0.04, "lengths_Å": {"H121–F110": 2.94, "H121–F113": 2.94}, "bonded_neighbours_Å": {"F110": "Si86 1.58", "F113": "Si89 1.58", "H121": "none"}, "bader_charges_e": {"F110": -0.83, "F113": -0.83, "H121": 0.01}, "moments_muB": {"cell": 1.0, "H121": 0.98}, "gap_eV": {"r²SCAN+rVV10": 2.21, "HSE06-D3(BJ)": 2.91}, "dipole_e_Å": -2.36}, {"state": "the path's start", "is": "a minimum", "energy_eV": 0.39, "lengths_Å": {"Si85–H121": 2.3, "Si85–C73": 1.88}}, {"state": "the saddle", "is": "a saddle", "energy_eV": 0.9, "lengths_Å": {"Si85–H121": 1.58, "Si85–C73": 2.17}, "angles_deg": {"C73–Si85–H121": 63}, "stiff_vibrations_per_cm": [1620], "bonded_neighbours_Å": {"C73": "Si88 1.86, Si89 1.87, Si61 1.89, Si85 2.17", "Si85": "H121 1.58, F109 1.63, C83 1.88, C82 1.88, C73 2.17", "H121": "Si85 1.58"}, "bader_charges_e": {"C73": -2.41, "Si85": 2.8, "H121": -0.31}, "moments_muB": {"cell": 1.0, "H121": 0.38, "C73": 0.37}, "gap_eV": {"r²SCAN+rVV10": 1.51, "HSE06-D3(BJ)": 2.23}, "dipole_e_Å": -2.3}, {"state": "the path's end", "is": "a minimum", "energy_eV": 0.79, "lengths_Å": {"Si85–H121": 1.47, "Si85–C73": 2.63}, "stiff_vibrations_per_cm": [2263], "bonded_neighbours_Å": {"C73": "Si88 1.84, Si89 1.84, Si61 1.84", "Si85": "H121 1.47, F109 1.60, C82 1.88, C83 1.88", "H121": "Si85 1.47"}, "bader_charges_e": {"C73": -2.22, "Si85": 2.84, "H121": -0.57}, "moments_muB": {"cell": 1.0, "C73": 0.64, "H121": 0.12}, "gap_eV": {"r²SCAN+rVV10": 1.6, "HSE06-D3(BJ)": 2.26}, "dipole_e_Å": -2.29}]}, "structures": {"about": "Positions in Å of the reacting groups and the atoms that hold them, with the vacuum along +z. The minima and saddles are r²SCAN+rVV10's. The slab is periodic in its plane, so two bonded atoms may be printed a cell apart.", "the path's start": "Si61 -0.89 4.61 12.78; C73 -0.89 4.61 14.68; C82 -3.55 3.07 14.64; C83 -3.55 6.15 14.68; Si85 -2.67 4.60 15.28; Si88 0.00 3.07 15.26; Si89 0.02 6.15 15.28; F109 -2.78 4.41 16.86; H121 -1.78 6.15 16.72", "the saddle": "Si61 -0.90 4.61 12.76; C73 -0.82 4.61 14.65; C82 -3.55 3.07 14.68; C83 -3.56 6.16 14.68; Si85 -2.82 4.62 15.46; Si88 0.02 3.06 15.25; Si89 0.03 6.16 15.25; F109 -3.64 4.60 16.87; H121 -1.62 4.68 16.49", "the path's end": "Si61 -0.87 4.61 12.73; C73 -0.63 4.61 14.55; C82 -3.59 3.07 14.72; C83 -3.59 6.15 14.72; Si85 -3.02 4.61 15.64; Si88 0.04 3.05 15.25; Si89 0.04 6.17 15.25; F109 -3.89 4.61 16.99; H121 -1.72 4.62 16.33"}, "notes_on_the_results": {"doubts": ["It ends on a hexagonally stacked bilayer, which is one of this polytype's two sorts of terrace.", "The path's start lies 0.43 eV above the adsorbed complex. No path up to it was converged, so a higher saddle may lie there."]}, "run_times": ["search for the step's paths with the learned potential PET-MAD and D3(BJ) (121 atoms): 6,779 s on 16 vCPUs (AMD EPYC).", "starts for a second search with the learned potential PET-MAD and D3(BJ) (121 atoms): 219 s on 8 vCPUs (AMD EPYC).", "searches for saddles and their ends with a learned potential, and not DFT (121 atoms): 37 s on one shared H100.", "single points on a second search's paths with the learned potential PET-MAD and D3(BJ) (121 atoms): 63 s on 4 vCPUs (AMD EPYC).", "search for the lowest product with the learned potential PET-MAD and D3(BJ) (121 atoms): 430 s on 16 vCPUs (AMD EPYC).", "first guesses at the step's saddles with the learned potential PET-MAD and D3(BJ) (121 atoms): 177 s on 16 vCPUs (AMD EPYC).", "relaxations with a learned potential, and not DFT (121 atoms): 18 s on one shared H100.", "checks of the proposed structures with the learned potential PET-MAD and D3(BJ) (121 atoms): 17 s on 8 vCPUs (Intel Xeon).", "search for open lines to the bond with the learned potential PET-MAD and D3(BJ) (121 atoms): 497 s on 16 vCPUs (AMD EPYC).", "search for an intact product with the learned potential PET-MAD and D3(BJ) (121 atoms): 394 s on 16 vCPUs (AMD EPYC).", "single points of a molecule or a capped cluster in HSE06-D3(BJ), ωB97M-V, r²SCAN+rVV10, in a triple-zeta basis, in PySCF, 4 runs (36 to 37 atoms): 373 to 1,136 s each on 16 vCPUs (AMD EPYC, Intel Xeon).", "single points of a molecule or a capped cluster in HSE06-D3(BJ), ωB97M-V, r²SCAN+rVV10, in a triple-zeta basis, in PySCF (1 atoms): 7 s on 8 vCPUs (Intel Xeon)."]}